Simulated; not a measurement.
{"series": "Core levels after a step on bare Ta(110): a precursor of Si dissociates at its bond to H", "what_changes": "the rest of the precursor", "about": "These values are gathered from the members' own records, and the series may have further members that aren't given here. A pair of members is compared in the methods that have both. The methods disagree on it if two put it in opposite orders, each by more than any stated margin, and it's otherwise too close to tell if one is within that margin. Signs are counted likewise. A percentage is null where the mean size is within the margin. Agreement between methods doesn't show that they're right.", "quantities": [{"quantity": "Si 2p3/2 binding energy from the Fermi level, in eV", "methods_and_checks": ["Plane-wave PAW DFT in VASP 6.6.1, as the difference of total energies with and without a core hole, corrected on a surface for the hole's periodic images. Each functional takes the same structure, which r²SCAN+rVV10 in our DFT code relaxed, mostly from a learned potential's proposal. Each element's binding energies are tied to one measured line, so the functionals' agreement on their size shows little, and it's their changes between members that test them. The runs have a frozen core, and on our test molecules r²SCAN's 2p shifts of Al, Si, P and S were on average 6 to 7% larger than all-electron PySCF's, by up to 0.6 eV, and some metals' were off by as large a share or more. A small shift whose initial- and final-state parts nearly cancel can be off by a larger one. A member with unlike atoms of an element gives the sort that its note names. Unless the quantity names an element, that atom can be of another element from one member to the next, as the one that binds comes first. Outside metals each face has its own zero, its vacuum level, so a change of binding energy between faces includes that of their potentials, and spectra wouldn't show it as it stands. Members can differ in their site and coverage, and their own records have the known errors."], "members": [{"member": "SiHMe₃", "note": "2p3/2 of Si in C3H9Si, bonded to 3 C, and to 3 Ta of the surface; its sort is unchecked against measurements", "r²SCAN": 99.79, "RPBE": 99.85, "PBEsol": 99.88}, {"member": "SiH₄", "note": "2p3/2 of Si in SiH3, bonded to 3 H, and to 3 Ta of the surface; its own record has a doubt; its sort is unchecked against measurements", "r²SCAN": 99.41, "RPBE": 99.5, "PBEsol": 99.54}], "agreement": {"margin": 0.1, "all methods": {"on_each_member's_sign": {"agree": 2, "disagree": 0}, "on_each_pair's_order": {"agree": 1, "disagree": 0}}, "RPBE against r²SCAN": {"on_each_member's_sign": {"agree": 2, "disagree": 0}, "on_each_pair's_order": {"agree": 1, "disagree": 0}, "mean_difference": 0.075, "mean_absolute_difference_as_percent_of_the_mean_size": 0.1, "mean_absolute_difference_in_changes_between_members_as_percent_of_their_mean_size": 7.9}, "PBEsol against r²SCAN": {"on_each_member's_sign": {"agree": 2, "disagree": 0}, "on_each_pair's_order": {"agree": 1, "disagree": 0}, "mean_difference": 0.11, "mean_absolute_difference_as_percent_of_the_mean_size": 0.1, "mean_absolute_difference_in_changes_between_members_as_percent_of_their_mean_size": 10.5}}}, {"quantity": "shift from the substrate's own line, of a surface atom that the species has changed, in eV", "methods_and_checks": ["Plane-wave PAW DFT in VASP 6.6.1, as the difference of total energies with and without a core hole, corrected on a surface for the hole's periodic images. Each functional takes the same structure, which r²SCAN+rVV10 in our DFT code relaxed, mostly from a learned potential's proposal. Each element's binding energies are tied to one measured line, so the functionals' agreement on their size shows little, and it's their changes between members that test them. The runs have a frozen core, and on our test molecules r²SCAN's 2p shifts of Al, Si, P and S were on average 6 to 7% larger than all-electron PySCF's, by up to 0.6 eV, and some metals' were off by as large a share or more. A small shift whose initial- and final-state parts nearly cancel can be off by a larger one. A member with unlike atoms of an element gives the sort that its note names. Unless the quantity names an element, that atom can be of another element from one member to the next, as the one that binds comes first. Outside metals each face has its own zero, its vacuum level, so a change of binding energy between faces includes that of their potentials, and spectra wouldn't show it as it stands. Members can differ in their site and coverage, and their own records have the known errors."], "members": [{"member": "SiHMe₃", "note": "4f7/2 of surface Ta bonded to 2 H and 10 Ta, and to C and Si of the species; its sort is unchecked against measurements", "r²SCAN": 0.71, "RPBE": 0.68, "PBEsol": 0.67}, {"member": "SiH₄", "note": "4f7/2 of surface Ta bonded to H and 10 Ta, and to Si of the species; its own record has a doubt; its sort is unchecked against measurements", "r²SCAN": 0.3, "RPBE": 0.28, "PBEsol": 0.28}], "agreement": {"margin": 0.1, "all methods": {"on_each_member's_sign": {"agree": 2, "disagree": 0}, "on_each_pair's_order": {"agree": 1, "disagree": 0}}, "RPBE against r²SCAN": {"on_each_member's_sign": {"agree": 2, "disagree": 0}, "on_each_pair's_order": {"agree": 1, "disagree": 0}, "mean_difference": -0.025, "mean_absolute_difference_as_percent_of_the_mean_size": 5.0, "mean_absolute_difference_in_changes_between_members_as_percent_of_their_mean_size": 2.4}, "PBEsol against r²SCAN": {"on_each_member's_sign": {"agree": 2, "disagree": 0}, "on_each_pair's_order": {"agree": 1, "disagree": 0}, "mean_difference": -0.03, "mean_absolute_difference_as_percent_of_the_mean_size": 5.9, "mean_absolute_difference_in_changes_between_members_as_percent_of_their_mean_size": 4.9}}}]}